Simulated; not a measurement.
{"formula": "Sr5Ca3Mn6Fe2O24", "space_group": "Pm", "property": "electric field gradients and quadrupole couplings", "method": {"name": "r²SCAN+U (U = 1.7 eV on Mn and 2.5 eV on Fe)", "program": "dft", "known_error": "In our tests on 74 crystals, none a known magnet or with a U, 83 quadrupole couplings lay typically 10% from the measured ones, but small ones can be far off, and in four salts with nearly degenerate d orbitals Fe's Mössbauer splittings were mostly 1.6 to 3 times too large."}, "notes": ["The gradients are for atoms at rest. Vzz is the tensor's principal value of largest size. A coupling is the size of eQVzz/h, for the isotope's tabulated quadrupole moment Q (Stone, IAEA, INDC(NDS)-0833, 2021). A site's number counts its element's sites in the structure's order.", "The gradients are those of the magnetic state, whose order, uneven filling of the orbitals or slight distortion can give a site a gradient or an asymmetry that the structure's symmetry forbids. Where it makes a site's atoms differ, the largest is given. An NQR line leaves out the hyperfine field of that order, which would split it.", "The remaining notes are on the crystal's structure and ground state.", "r²SCAN+U can choose the wrong magnetic order, or give one to a crystal that really has none."], "caution": "Some of these results are doubtful; see the notes after them.", "structure": {"cell": {"a": 7.617, "b": 7.556, "c": 7.575, "beta": 90.06}, "sites": [["Sr", "1a", 0, 0, 0], ["Sr", "1a", 0.0073, 0, 0.5006], ["Sr", "1a", 0.5025, 0, 0.5005], ["Sr", "1b", -0.0026, 0.5, 0.4997], ["Sr", "1b", 0.9861, 0.5, 0.9993], ["Ca", "1a", 0.4952, 0, 1.0005], ["Ca", "1b", 0.4996, 0.5, 0.5], ["Ca", "1b", 0.4842, 0.5, 0.999], ["Mn", "2c", 0.2499, 0.2517, 0.249], ["Mn", "2c", 0.2503, 0.2519, 0.7506], ["Mn", "2c", 0.7435, 0.2512, 0.7507], ["Fe", "2c", 0.7437, 0.251, 0.2496], ["O", "1a", 0.2609, 0, 0.2714], ["O", "1a", 0.2653, 0, 0.7288], ["O", "1a", 0.7218, 0, 0.784], ["O", "1a", 0.7279, 0, 0.219], ["O", "1b", 0.2395, 0.5, 0.2159], ["O", "1b", 0.2346, 0.5, 0.7835], ["O", "1b", 0.758, 0.5, 0.7183], ["O", "1b", 0.7529, 0.5, 0.278], ["O", "2c", -0.0032, 0.2373, 0.7634], ["O", "2c", 0.2391, 0.2767, 0.5004], ["O", "2c", 0.2714, 0.223, -0.0004], ["O", "2c", 0.4959, 0.2746, 0.7325], ["O", "2c", 0.4952, 0.2689, 0.2676], ["O", "2c", 0.7232, 0.2812, -0.0019], ["O", "2c", 0.7586, 0.2228, 0.5018], ["O", "2c", 0.998, 0.242, 0.2372]], "relaxed_in": "r²SCAN+U (U = 1.7 eV on Mn and 2.5 eV on Fe)", "starting_structure": "a calculated one from the Materials Project"}, "values": {"sites": {"Sr1": {"Vzz_1e21_V_per_m2": 3.69, "asymmetry": 0.23, "isotope": "87Sr", "quadrupole_coupling_size_MHz": 27.2, "highest_NQR_line_MHz": 4.52}, "Sr2": {"Vzz_1e21_V_per_m2": 2.65, "asymmetry": 0.22, "isotope": "87Sr", "quadrupole_coupling_size_MHz": 19.6, "highest_NQR_line_MHz": 3.25}, "Sr3": {"Vzz_1e21_V_per_m2": 2.37, "asymmetry": 0.82, "isotope": "87Sr", "quadrupole_coupling_size_MHz": 17.5, "highest_NQR_line_MHz": 2.74}, "Sr4": {"Vzz_1e21_V_per_m2": -5.63, "asymmetry": 0.13, "isotope": "87Sr", "quadrupole_coupling_size_MHz": 41.5, "highest_NQR_line_MHz": 6.91}, "Sr5": {"Vzz_1e21_V_per_m2": 2.74, "asymmetry": 0.47, "isotope": "87Sr", "quadrupole_coupling_size_MHz": 20.2, "highest_NQR_line_MHz": 3.31}, "Ca1": {"Vzz_1e21_V_per_m2": -2.96, "asymmetry": 0.07, "isotope": "43Ca", "quadrupole_coupling_size_MHz": 2.92, "highest_NQR_line_MHz": 0.626}, "Ca2": {"Vzz_1e21_V_per_m2": 2.11, "asymmetry": 0.2, "isotope": "43Ca", "quadrupole_coupling_size_MHz": 2.09, "highest_NQR_line_MHz": 0.445}, "Ca3": {"Vzz_1e21_V_per_m2": 1.26, "asymmetry": 0.87, "isotope": "43Ca", "quadrupole_coupling_size_MHz": 1.24, "highest_NQR_line_MHz": 0.245}, "Mn1": {"Vzz_1e21_V_per_m2": -1.69, "asymmetry": 0.87, "Vzz_axis": "along a (towards a neighbouring O)", "isotope": "55Mn", "quadrupole_coupling_size_MHz": 13.5, "highest_NQR_line_MHz": 3.65}, "Mn2": {"Vzz_1e21_V_per_m2": -0.58, "asymmetry": 0.54, "Vzz_axis": "at 88° to its shortest bond (to O)", "isotope": "55Mn", "quadrupole_coupling_size_MHz": 4.62, "highest_NQR_line_MHz": 1.32}, "Mn3": {"Vzz_1e21_V_per_m2": -1.9, "asymmetry": 0.72, "Vzz_axis": "towards a neighbouring O", "isotope": "55Mn", "quadrupole_coupling_size_MHz": 15.2, "highest_NQR_line_MHz": 4.2}, "Fe": {"Vzz_1e21_V_per_m2": null}, "O1": {"Vzz_1e21_V_per_m2": 11.4, "asymmetry": 0.05, "isotope": "17O", "quadrupole_coupling_size_MHz": 7.08, "highest_NQR_line_MHz": 2.12}, "O2": {"Vzz_1e21_V_per_m2": 12.0, "asymmetry": 0.02, "isotope": "17O", "quadrupole_coupling_size_MHz": 7.43, "highest_NQR_line_MHz": 2.23}, "O3": {"Vzz_1e21_V_per_m2": 11.0, "asymmetry": 0.18, "isotope": "17O", "quadrupole_coupling_size_MHz": 6.82, "highest_NQR_line_MHz": 2.03}, "O4": {"Vzz_1e21_V_per_m2": 13.0, "asymmetry": 0.04, "isotope": "17O", "quadrupole_coupling_size_MHz": 8.08, "highest_NQR_line_MHz": 2.42}, "O5": {"Vzz_1e21_V_per_m2": 11.3, "asymmetry": 0.09, "isotope": "17O", "quadrupole_coupling_size_MHz": 6.99, "highest_NQR_line_MHz": 2.09}, "O6": {"Vzz_1e21_V_per_m2": 11.9, "asymmetry": 0.14, "isotope": "17O", "quadrupole_coupling_size_MHz": 7.36, "highest_NQR_line_MHz": 2.2}, "O7": {"Vzz_1e21_V_per_m2": 11.5, "asymmetry": 0.2, "isotope": "17O", "quadrupole_coupling_size_MHz": 7.11, "highest_NQR_line_MHz": 2.12}, "O8": {"Vzz_1e21_V_per_m2": 14.0, "asymmetry": 0.09, "isotope": "17O", "quadrupole_coupling_size_MHz": 8.66, "highest_NQR_line_MHz": 2.6}, "O9": {"Vzz_1e21_V_per_m2": 11.8, "asymmetry": 0.04, "isotope": "17O", "quadrupole_coupling_size_MHz": 7.32, "highest_NQR_line_MHz": 2.19}, "O10": {"Vzz_1e21_V_per_m2": 11.6, "asymmetry": 0.09, "isotope": "17O", "quadrupole_coupling_size_MHz": 7.19, "highest_NQR_line_MHz": 2.15}, "O11": {"Vzz_1e21_V_per_m2": 11.4, "asymmetry": 0.09, "isotope": "17O", "quadrupole_coupling_size_MHz": 7.03, "highest_NQR_line_MHz": 2.11}, "O12": {"Vzz_1e21_V_per_m2": 11.7, "asymmetry": 0.05, "isotope": "17O", "quadrupole_coupling_size_MHz": 7.25, "highest_NQR_line_MHz": 2.18}, "O13": {"Vzz_1e21_V_per_m2": 12.7, "asymmetry": 0.05, "isotope": "17O", "quadrupole_coupling_size_MHz": 7.84, "highest_NQR_line_MHz": 2.35}, "O14": {"Vzz_1e21_V_per_m2": 12.1, "asymmetry": 0.09, "isotope": "17O", "quadrupole_coupling_size_MHz": 7.48, "highest_NQR_line_MHz": 2.24}, "O15": {"Vzz_1e21_V_per_m2": 12.5, "asymmetry": 0.1, "isotope": "17O", "quadrupole_coupling_size_MHz": 7.71, "highest_NQR_line_MHz": 2.31}, "O16": {"Vzz_1e21_V_per_m2": 12.5, "asymmetry": 0.01, "isotope": "17O", "quadrupole_coupling_size_MHz": 7.75, "highest_NQR_line_MHz": 2.32}}}, "ground_state": {"method": "r²SCAN+U", "program": "dft", "energy_above_hull_meV_per_atom": 41, "magnetic_order": "ferrimagnetic", "kind_of_order_is_decided_in_this_method": false}, "notes_on_the_results": {"notes": ["In 10²¹ V/m², Vzz comes out as +0.83 (asymmetry 0.39) at Fe. That isn't given as a value, since it changes much with the k-points.", "By Löwdin's projections, Mn1's d orbitals hold 4.98 electrons, and dxy + dx²−y² − (dxz + dyz)/2 − dz² is −0.06, with z along the axis of Vzz; Mn2's d orbitals hold 4.98 electrons, and dxy + dx²−y² − (dxz + dyz)/2 − dz² is −0.02, with z along the axis of Vzz; Mn3's d orbitals hold 4.98 electrons, and dxy + dx²−y² − (dxz + dyz)/2 − dz² is −0.05, with z along the axis of Vzz. These counts move charge from anions to cations, so they compare only between sites with like neighbours, and to about 0.03 electron. A positive imbalance makes Vzz more positive, but uneven p orbitals, which aren't counted, often outweigh it.", "At Sr1, Sr2, Sr3, Sr4, Sr5, Ca1, Ca2, Ca3, O1, O2, O3, O4, O5, O6, O7, O8, O9, O10, O11, O12, O13, O14, O15 and O16, a coarser mesh of k-points may change the gradient by up to a quarter, or by 0.04 × 10²¹ V/m² where it is small.", "Where the asymmetry is near 1, Vzz's sign and axis say little.", "The remaining notes are on the crystal's structure and ground state.", "The magnetic order is undecided, since the lowest states are too close to rank with confidence.", "The electrons with a U may settle in several states, and this is the lowest that a search found in this cell.", "The crystal comes out as a metal with its U, which suits insulators: a U favours moments, and an order of charges or orbitals that would open a gap can be missed."]}, "run_times": {"this_property": ["r²SCAN+U single point with electric field gradients, 2 runs (40 atoms, spin-polarised): 3.0 min (128 k-points) and 5.3 min (250 k-points) on 16 vCPUs (AMD EPYC).", "r²SCAN+U single point (40 atoms, 200 k-points, spin-polarised): 5.9 min on 16 vCPUs (AMD EPYC).", "Together these used 3.8 vCPU-hours."]}}